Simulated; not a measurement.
{"formula": "C9H13N5O6", "space_group": "P-1", "property": "relaxed structure and formation energy", "method": {"name": "r²SCAN+rVV10", "program": "dft", "known_error": "On molecular and organic crystals with hydrogen in our tests, none with a Hubbard U, it put 14 formation energies 0.1 eV per atom below their measured enthalpies, and made volumes 5% too small, on average. Its competing phases and elements may have used any of our builds. Put on one zero, their energies agreed within 0.13 meV per atom in nine of ten, but about one magnetic run in fifty ended in another state."}, "notes": ["The hull is built from a list of measured and predicted phases of these elements, in the same method. Most of those were relaxed by a learned potential and then loosely by DFT, which in a few left the potential's cell as it was.", "The formation energy leaves out zero-point energy, which matters with so much hydrogen, and in our tests those of compounds rich in N–H bonds lay 0.06 to 0.19 eV per atom below their measured enthalpies.", "The cohesive energy is relative to free atoms, and not to free molecules.", "An organic compound can lie far above the hull and still keep, since its bonds change only over high barriers.", "The groups are judged by their atoms' distances, and leave out bonds to metals.", "A label such as C1 counts that element's sites, in the structure's order.", "The formation energy is relative to graphite, H₂ molecules, O₂ molecules and N₂ molecules.", "Our list of phases has no other structure of this formula, so none was compared.", "In a crystal of molecules, the gap in r²SCAN+rVV10 was typically 35 to 45% narrower than by G₀W₀ in our tests."], "structure": {"cell": {"a": 6.806, "b": 8.094, "c": 11.496, "alpha": 111.8, "beta": 91.27, "gamma": 103.98}, "sites": [["C", "2i", 0.0209, 0.2099, 0.2941], ["C", "2i", 0.0904, 0.4736, 0.2413], ["C", "2i", 0.0875, 0.9891, 0.7458], ["C", "2i", 0.1311, 0.3177, 0.4138], ["C", "2i", 0.1989, 0.5864, 0.3579], ["C", "2i", 0.2235, 0.5085, 0.4469], ["C", "2i", 0.2923, 0.7874, 0.384], ["C", "2i", 0.3372, 0.6237, 0.57], ["C", "2i", 0.4694, 0.5757, 0.8524], ["H", "2i", 0.023, 0.0494, 0.6892], ["H", "2i", 0.0734, 0.789, 0.8757], ["H", "2i", 0.0681, 0.5224, 0.1676], ["H", "2i", 0.08, 0.0653, 0.8455], ["H", "2i", 0.2277, 0.3231, 0.571], ["H", "2i", 0.2491, 1.0067, 0.7328], ["H", "2i", 0.228, 0.8194, 0.3096], ["H", "2i", 0.2581, 0.8774, 0.474], ["H", "2i", 0.3558, 0.1725, 0.0251], ["H", "2i", 0.4061, 0.3488, 0.9659], ["H", "2i", 0.4116, 0.7687, 0.5903], ["H", "2i", 0.4582, 0.2487, 0.6901], ["H", "2i", 0.482, 0.2043, 0.2107], ["O", "2i", 0.1401, 0.232, 0.4918], ["O", "2i", 0.1658, 0.7031, 0.0569], ["O", "2i", 0.2244, 0.9415, 1.0063], ["O", "2i", 0.3835, 0.9595, 0.1784], ["O", "2i", 0.3853, 0.4103, 0.8267], ["O", "2i", 0.492, 0.1707, 0.6094], ["N", "2i", 0.0086, 0.2928, 0.2135], ["N", "2i", 0.258, 0.8653, 0.0816], ["N", "2i", 0.3507, 0.5505, 0.6517], ["N", "2i", 0.4169, 0.3075, 0.0392], ["N", "2i", 0.4536, 0.656, 0.7654]], "relaxed_in": "r²SCAN+rVV10", "before_relaxation": {"source": "a measured one from the Crystallography Open Database", "space_group": "P-1", "cell": {"a": 7.109, "b": 8.191, "c": 11.649, "alpha": 110.12, "beta": 93.57, "gamma": 104.59}, "sites": [["C", "2i", 0.0157, 0.2182, 0.3014], ["C", "2i", 0.0897, 0.4751, 0.2437], ["C", "2i", 0.0933, 0.9782, 0.7342], ["C", "2i", 0.1288, 0.3247, 0.4186], ["C", "2i", 0.2013, 0.5864, 0.3578], ["C", "2i", 0.2244, 0.5105, 0.4478], ["C", "2i", 0.2981, 0.7836, 0.3803], ["C", "2i", 0.343, 0.6248, 0.5697], ["C", "2i", 0.476, 0.5771, 0.8502], ["H", "2i", 0.0409, 0.0248, 0.6783], ["H", "2i", 0.065, 0.77, 0.853], ["H", "2i", 0.0743, 0.5226, 0.1829], ["H", "2i", 0.0787, 0.0449, 0.8172], ["H", "2i", 0.219, 0.308, 0.561], ["H", "2i", 0.2305, 0.9911, 0.7301], ["H", "2i", 0.2452, 0.8124, 0.3133], ["H", "2i", 0.2671, 0.8596, 0.4567], ["H", "2i", 0.359, 0.193, 0.0275], ["H", "2i", 0.397, 0.339, 0.979], ["H", "2i", 0.4082, 0.7466, 0.5878], ["H", "2i", 0.474, 0.243, 0.68], ["H", "2i", 0.482, 0.228, 0.2185], ["O", "2i", 0.136, 0.2382, 0.4967], ["O", "2i", 0.1575, 0.7077, 0.0519], ["O", "2i", 0.2284, 0.9347, 0.998], ["O", "2i", 0.363, 0.9607, 0.1742], ["O", "2i", 0.3937, 0.4157, 0.8258], ["O", "2i", 0.4954, 0.1769, 0.6119], ["N", "2i", 0.0031, 0.2985, 0.2198], ["N", "2i", 0.2487, 0.8659, 0.0756], ["N", "2i", 0.3549, 0.553, 0.651], ["N", "2i", 0.4119, 0.3082, 0.0424], ["N", "2i", 0.4625, 0.6578, 0.7639]]}}, "values": {"formation_energy_eV_per_atom": -0.335, "energy_above_hull_meV_per_atom": 307, "cohesive_energy_eV_per_atom": 4.6, "band_gap_eV": 2.29, "gap_is_direct": false, "least_direct_gap_eV": 2.44, "density_g_per_cm3": 1.68, "volume_Å3_per_atom": 8.58, "magnetic_order": "none", "covalent_groups_of_non_metals_per_formula_unit": {"C9H13N4O3": 1, "NO3": 1}, "dimensions_of_bonding": 0, "is_polar": false, "nearest_neighbours_Å": {"H–O": 0.98, "H–N": 1.02, "C–H": 1.08, "O–N": 1.23, "C–O": 1.24, "C–N": 1.3, "C–C": 1.38}, "neighbours": {"C1": "1 N at 1.34 Å and 2 C at 1.40 and 1.49 Å", "C2 and C8": "1 H at 1.08 to 1.09 Å, 1 N at 1.30 to 1.34 Å and 1 C at 1.38 to 1.45 Å (N–C–C 119 to 120°)", "C3": "3 H (2 at 1.09 and 1 at 1.10 Å) and 1 C at 1.49 Å", "C4": "1 O at 1.33 Å and 2 C at 1.40 and 1.42 Å", "C5 and C6": "3 C at 1.38 to 1.51 Å", "C7": "2 H at 1.09 Å (108° apart), 1 O at 1.42 Å and 1 C at 1.51 Å (O–C–C 112°)", "C9": "1 O at 1.24 Å and 2 N at 1.33 and 1.39 Å", "H1, H3, H4, H6, H7, H8 and H11": "1 C at 1.08 to 1.10 Å", "H2": "1 N at 1.05 Å, facing 1 O at 1.67 Å (N–H···O 171°)", "H5": "1 O at 1.00 Å, facing 1 N at 1.70 Å (O–H···N 145°)", "H9, H10 and H13": "1 N at 1.02 to 1.03 Å, facing 1 O at 1.80 to 1.86 Å (N–H···O 174 to 177°)", "H12": "1 O at 0.98 Å, facing 1 O at 1.80 Å (O–H···O 172°)", "O1 and O6": "1 H at 0.98 to 1.00 Å and 1 C at 1.33 to 1.42 Å", "O2, O3 and O4": "1 N at 1.23 to 1.28 Å", "O5": "1 C at 1.24 Å", "N1": "1 H at 1.05 Å and 2 C at 1.34 Å (C–N–C 124°)", "N2": "3 O (1 at 1.23, 1 at 1.25 and 1 at 1.28 Å)", "N3": "1 C at 1.30 Å and 1 N at 1.33 Å (C–N–N 119°)", "N4": "2 H at 1.02 Å (120° apart) and 1 C at 1.33 Å", "N5": "1 H at 1.03 Å, 1 N at 1.33 Å and 1 C at 1.39 Å (N–N–C 119°)"}, "lowest_mixture_of_other_formulas": [{"formula": "NH4HCO3", "space_group": "Pccn", "share_of_atoms": 0.379, "formation_energy_eV_per_atom": -0.965, "structure_is_from": "the Materials Project"}, {"formula": "NH4CH2O2N", "space_group": "Ibam", "share_of_atoms": 0.375, "formation_energy_eV_per_atom": -0.731, "structure_is_from": "the Materials Project"}, {"formula": "C", "share_of_atoms": 0.201}, {"formula": "N2", "space_group": "P4_2/mnm", "share_of_atoms": 0.045, "formation_energy_eV_per_atom": -0.047, "structure_is_from": "the Materials Project"}], "energy_above_that_mixture_meV_per_atom": 307}, "measured": ["Measured at 294 K: a = 7.109 Å, b = 8.191 Å, c = 11.649 Å, α = 110.12°, β = 93.57° and γ = 104.59° (Acta Crystallographica C, 2013; COD 2019029). The relaxed volume is 6.9% smaller. In the measured cell, the relaxed fractional coordinates put every atom but H within 0.16 Å of its measured place, and every H within 0.32 Å. A measured place of H is often rough, above all where it was found with X-rays, which hardly see H and put it too near the atom that it is bonded to."], "notes_on_the_results": {"notes": ["DFT reaches this structure both by itself and after a learned potential has taken the relaxation's first steps. No distortion of lower symmetry was looked for, except any that an order of spins or orbitals brings, so the crystal may be unstable against one.", "Its volume ends 7% smaller than in the measured structure from which it began. The calculation leaves out thermal and zero-point expansion.", "The strongest bonds, judged by their lengths, form separate C₉H₁₃O₃N₄ and NO₃ groups, and the shortest contact between those is H–O at 1.67 Å. Between atoms other than H it is O–N at 2.70 Å.", "No moments survive from a start with parallel spins.", "The band gap is indirect, from the zone-boundary point k = (0.5, 0, −0.5) to the zone-boundary point k = (0, 0.5, 0). The least direct gap lies at a point near k = (0.21, 0.33, −0.18). Here k is in the reciprocal axes of the conventional cell."]}, "run_times": {"relaxation_and_ground_state": ["The learned potential PET-MAD, first guess at the structure, which DFT may not use (66 atoms): 55 s on 4 vCPUs (AMD EPYC).", "r²SCAN+rVV10 single point, 2 runs (66 atoms, 18 k-points, spin-polarised): 12 to 34 s each on 16 vCPUs.", "r²SCAN+rVV10 relaxation, 4 runs (66 atoms): from 14 s (18 k-points, 2 steps) to 88 s (18 k-points, 17 steps) on 16 vCPUs, summing to 2.6 min.", "r²SCAN+rVV10 single point with band energies, 3 runs (66 atoms, 18 k-points): from 22 s (bands at 45 k-points) to 50 s (bands at 75 k-points) on 16 vCPUs (Intel Xeon), summing to 1.9 min.", "Together these used 89 vCPU-minutes."]}}